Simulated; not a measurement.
{"formula": "ZnSiP", "space_group": "Cm", "property": "lattice thermal conductivity", "of": {"temperature_K": 300}, "method": {"name": "the phonons' Boltzmann equation with three-phonon, four-phonon and isotope scattering but none by electrons, and wave-like tunnelling between branches, on forces from r²SCAN+rVV10", "program": "The DFT code, phono3py 4.13 and FourPhonon 1.3, with our own scripts for the force constants", "known_error": "In our test of r²SCAN near 300 K on 44 crystals that are bonded in three dimensions, it lay typically 13% above single crystals' measured values and 50% above polycrystals', and one in ten was off by a factor of 2. None of those was a metal or a magnet, or held hydrogen."}, "notes": ["The conductivity is a mean over directions, for the perfect lattice as it is at 0 K, whether or not that survives to this temperature.", "The force constants were fitted to the forces in 244 randomly displaced supercells, without the long-range forces of Born charges, which need a gap.", "The strongest bonds set the cubic forces' share, which says little of a loosely held atom.", "The carriers' medians are weighted by the heat that each mode carries, and that of the free path needn't be the product of the other two. These medians follow whichever modes still carry the heat, so more scattering can raise them.", "The carriers' speed along a direction is only its part that way, and the figures that name no direction are of the mean.", "Branches are counted from the lowest at each wavevector.", "The phonons' mesh has 2,142 wavevectors, and a listed mode's share of the heat is that of all its equivalent wavevectors together. The modes nearest Γ also stand for the longer waves that the mesh misses, so their shares, and those of the lowest frequencies, depend on the mesh. The four-phonon rates are sampled at random, so the lifetime and share of a mode that is scattered mostly that way can be far off.", "Tunnelling between branches is in the conductivity, and is left out of the shares of the heat and of the medians.", "The grains' walls are taken to scatter every phonon. The values by axis within one grain include tunnelling.", "The crystal is taken as perfectly ordered, and any mixing of its elements on one kind of site, as in a solid solution, would usually lower the conductivity, and greatly if their masses differ widely.", "An element's sites are numbered in the order in which the structure lists them.", "The heat capacity and the diffusivity too are the vibrations' alone.", "The supercells' electrons are smeared by 0.2 eV, which weakens any anomaly that comes from the Fermi surface.", "Wavevectors q are in the reciprocal axes of the conventional cell."], "caution": "Some of these results are doubtful; see the notes after them.", "values": {"conductivity_W_per_m_K": 12, "conductivity_by_axis_W_per_m_K": {"a": 14, "b": 19, "c": 3.2}, "principal_conductivities_W_per_m_K": [2.9, 14, 19], "isotopically_pure_conductivity_W_per_m_K": 13, "conductivity_in_100_nm_grains_W_per_m_K": 8.8, "conductivity_by_axis_within_one_100_nm_grain_W_per_m_K": {"a": 10, "b": 14, "c": 2.4}, "frequency_below_which_heat_is_carried_in_100_nm_grains_cm-1": {"50%": 124, "90%": 227}, "percent_of_heat_by_the_lowest_three_branches_in_100_nm_grains": 27, "lattice_thermal_diffusivity_mm2_per_s": 6.4, "isochoric_heat_capacity_MJ_per_m3_K": 1.9, "heat_carriers": {"median_free_path_nm": 27, "median_speed_km_per_s": 3.4, "median_lifetime_ps": 7.2, "percent_of_heat_capacity_that_carries_half_the_heat": 4.5}, "heat_carriers_along_the_best_direction": {"median_speed_km_per_s": 2.9, "median_lifetime_ps": 7.2, "percent_of_heat_capacity_that_carries_half_the_heat": 2.7}, "heat_carriers_along_the_worst_direction": {"median_speed_km_per_s": 1.8, "median_lifetime_ps": 9.5, "percent_of_heat_capacity_that_carries_half_the_heat": 0.85}, "frequency_below_which_heat_is_carried_cm-1": {"50%": 109, "90%": 206}, "percent_of_heat_by_frequency_cm-1": {"0 to 50": 22, "50 to 100": 23, "100 to 150": 21, "150 to 200": 21, "200 to 250": 5, "250 to 300": 3, "over 300": 4}, "percent_of_heat_by_branch": {"1": 8, "2": 16, "3": 13, "4": 6, "5": 7, "6": 11, "7 to 18": 40}, "modes_that_carry_the_most_heat": [{"branch": 2, "at": "q = (0, 1/17, 0)", "equivalent_wavevectors": 2, "frequency_cm-1": 19, "speed_km_per_s": 3.9, "lifetime_ps": 250, "percent_of_heat": 1.9}, {"branch": 3, "at": "q = (1/9, 0, 0)", "equivalent_wavevectors": 2, "frequency_cm-1": 37, "speed_km_per_s": 6.5, "lifetime_ps": 68, "percent_of_heat": 1.6}, {"branch": 2, "at": "q = (1/9, 1/17, 0)", "equivalent_wavevectors": 4, "frequency_cm-1": 26, "speed_km_per_s": 3.4, "lifetime_ps": 150, "percent_of_heat": 1.6}, {"branch": 3, "at": "q = (0, 1/17, 0)", "equivalent_wavevectors": 2, "frequency_cm-1": 34, "speed_km_per_s": 6.6, "lifetime_ps": 66, "percent_of_heat": 1.4}, {"branch": 2, "at": "q = (1/9, 0, 0)", "equivalent_wavevectors": 2, "frequency_cm-1": 20, "speed_km_per_s": 3.5, "lifetime_ps": 180, "percent_of_heat": 1.2}, {"branch": 2, "at": "q = (0, 2/17, 0)", "equivalent_wavevectors": 2, "frequency_cm-1": 37, "speed_km_per_s": 3.5, "lifetime_ps": 160, "percent_of_heat": 0.7}, {"branch": 3, "at": "q = (1/9, 0, −1/7)", "equivalent_wavevectors": 2, "frequency_cm-1": 37, "speed_km_per_s": 6.1, "lifetime_ps": 35, "percent_of_heat": 0.7}, {"branch": 2, "at": "q = (1/9, 2/17, 0)", "equivalent_wavevectors": 4, "frequency_cm-1": 39, "speed_km_per_s": 2.8, "lifetime_ps": 99, "percent_of_heat": 0.6}], "heat_capacity_weighted_anharmonic_linewidth_percent_of_frequency": 1.2, "cubic_forces_at_classical_thermal_displacements_percent_of_harmonic": 17, "four_phonon_percent_of_heat_carrying_phonons_scattering": 24, "tunnelling_percent_of_conductivity": 1}, "structure": {"cell": {"a": 6.799, "b": 3.974, "c": 8.455, "beta": 98.24}, "sites": [["Zn", "2a", 0, 0, 0], ["Zn", "2a", 0.4531, 0, 0.7326], ["Si", "2a", 0.0398, 0, 0.4138], ["Si", "2a", 0.6897, 0, 0.322], ["P", "2a", 0.1095, 0, 0.6837], ["P", "2a", 0.6739, 0, 0.0504]], "relaxed_in": "r²SCAN+rVV10", "starting_structure": "a calculated one from the Alexandria database"}, "ground_state": {"method": "r²SCAN+rVV10", "program": "dft", "energy_above_hull_meV_per_atom": 96, "magnetic_order": "none"}, "notes_on_the_results": {"notes": ["The direction of the lowest principal value lies along the normal to a and b.", "In r²SCAN+rVV10 the crystal has no gap, or one of under 0.1 eV. Heat that electrons carry, which is most of a good metal's, is left out, and so is their scattering of phonons. In our test, InAs, InSb and black phosphorus, whose calculated gaps are under 0.1 eV, came within 13% of their measured conductivities. Cu, TiC and θ-TaN came within 15% of the lattice's part in published calculations that have that scattering, but W was 4 times as high. Al was about 2 to 3.5 times as high as published even without it. TiN, HfN, TaC and NbC, which were checked for their high values, were 4 to 9 times as high as published lattice parts.", "The conductivity would be 47% higher without four-phonon scattering, and 5% lower in the relaxation-time approximation.", "Our own correction for the longest sound waves, which phono3py's mesh samples poorly, gives 5% of the conductivity.", "By the fitted force constants, the lowest optical mode at Γ is 35 cm⁻¹, moving the atoms mostly along b, with 65% of its kinetic energy on Zn (36% on Zn1 and 28% on Zn2) and 34% on P (19% on P2 and 15% on P1); and the lowest mode of the waves that double the cell, at q = (0, 0, 1/2), is 19 cm⁻¹, moving the atoms mostly along b, with 64% of its kinetic energy on Zn (40% on Zn1 and 25% on Zn2) and 36% on P (22% on P2 and 14% on P1). Under 40 cm⁻¹ the fit can be off by tens of cm⁻¹, and can hide a weak instability. A mode can be low because its atoms are heavy, so these shares needn't show which atom is held most loosely. But a separate calculation by frozen waves gave 7 cm⁻¹ for the lowest mode of the waves that double the cell. So at least one of the two calculations is off there, and the conductivity may be too.", "In its harmonic spectrum, by frozen waves, a mode at Γ or on the zone's boundary is too soft, beside the calculation's noise, to be sure of its frequency or that it's real."]}, "run_times": {"this_property": ["Drawing of randomly displaced supercells: 1 s on 4 vCPUs (AMD EPYC).", "r²SCAN+rVV10 single point, 248 runs: from 6 s (18 atoms, 63 k-points) to 33 s (30 atoms, 72 k-points) on 16 vCPUs, summing to 58 min.", "phono3py and FourPhonon, phonon Boltzmann transport with three-phonon scattering and randomly sampled four-phonon processes, after a fit of force constants to given forces (6 atoms, 2,142 three-phonon q-points): 6.8 min on 16 vCPUs (AMD EPYC).", "Together these used 17 vCPU-hours."]}}